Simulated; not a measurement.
{"formula": "Fe3NiPt2", "space_group": "C2/m", "property": "band gap", "method": {"name": "HSE06, without phonons or spin–orbit coupling", "program": "dft", "known_error": "In our tests HSE06 closed several narrow gaps, of up to 0.3 eV, and an optical one of 0.75 eV. A zero can also be false where the real crystal has a lower symmetry."}, "notes": ["The remaining notes are on the crystal's structure and ground state.", "r²SCAN puts the magnetic metals Cr, Fe and Co too low in energy beside many of their compounds, so one that has been made can seem unstable, most of all where that element is among its competing phases.", "r²SCAN can give a metal moments that are too large, or that the real one lacks, and can choose the wrong order."], "structure": {"cell": {"a": 13.065, "b": 2.682, "c": 4.527, "beta": 94.79}, "sites": [["Fe", "2a", 0, 0, 0], ["Fe", "4i", 0.1564, 0, 0.3683], ["Ni", "2d", 0, 0.5, 0.5], ["Pt", "4i", 0.337, 0, 0.1347]], "relaxed_in": "r²SCAN", "starting_structure": "a calculated one from the Alexandria database"}, "values": {"band_gap_eV": 0.0}, "ground_state": {"method": "r²SCAN", "program": "dft", "energy_above_hull_meV_per_atom": 82, "band_gap_eV": 0.0, "band_gap_with_spin_orbit_eV": 0.0, "magnetic_order": "ferromagnetic"}, "notes_on_the_results": {"notes": ["Neither spin has a gap at the Fermi level in HSE06."]}, "run_times": {"this_property": ["HSE06 single point with band energies (6 atoms, 200 k-points, bands at 12 k-points, spin-polarised): 86 s on 16 vCPUs (Intel Xeon).", "HSE06 single point (6 atoms, 200 k-points, spin-polarised): 31 s on 16 vCPUs (AMD EPYC).", "Together these used 31 vCPU-minutes."]}}